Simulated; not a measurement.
{"formula": "Mn4Co5Zn", "space_group": "P4/mmm", "property": "plasma frequency and Fermi velocity", "method": {"name": "r²SCAN", "program": "The DFT code and BoltzTraP2 26.3.1", "known_error": "In our tests on 28 metals, its plasma frequencies missed the measured ones by 13% in the median and were mostly too high, most of all in the magnets Fe and FeSn, at 1.7 and 2.6 times the measured."}, "notes": ["BoltzTraP2 interpolated the bands from 1656 irreducible k-points. The sums over the Fermi surface are at 300 K, without spin–orbit coupling. The plasma frequency is Drude's, unscreened. All electrons are taken to have one mean free path λ, which isn't calculated. Correlations that make electrons heavier are left out.", "These are the figures of the magnetic order that is given, and can change much with that order.", "The remaining notes are on the crystal's structure and ground state.", "r²SCAN puts the magnetic metals Cr, Fe and Co too low in energy beside many of their compounds, so one that has been made can seem unstable, most of all where that element is among its competing phases.", "r²SCAN can give a metal moments that are too large, or that the real one lacks, and can choose the wrong order.", "r²SCAN's large moments on Mn made several metals' volumes over 5% too large in our tests."], "caution": "The crystal's structure or ground state is in some doubt; see the notes after the results.", "structure": {"cell": {"a": 2.859, "c": 14.074}, "sites": [["Mn", "2g", 0, 0, 0.1002], ["Mn", "2g", 0, 0, 0.3006], ["Co", "1c", 0.5, 0.5, 0], ["Co", "2h", 0.5, 0.5, 0.1999], ["Co", "2h", 0.5, 0.5, 0.3978], ["Zn", "1b", 0, 0, 0.5]], "relaxed_in": "r²SCAN", "starting_structure": "a calculated one from the Alexandria database"}, "values": {"plasma_frequency_eV": 3.07, "rms_fermi_velocity_1e5_m_per_s": 2.34, "resistivity_times_mean_free_path_1e-16_ohm_m2": 14.2, "lowest_plasma_frequency_eV": 0.75, "highest_plasma_frequency_eV": 3.72, "resistivity_times_mean_free_path_along_best_axis_1e-16_ohm_m2": 9.66, "resistivity_times_mean_free_path_along_worst_axis_1e-16_ohm_m2": 220}, "ground_state": {"method": "r²SCAN", "program": "dft", "energy_above_hull_meV_per_atom": 97, "magnetic_order": "antiferromagnetic", "kind_of_order_is_decided_in_this_method": false}, "notes_on_the_results": {"notes": ["The plasma frequency is 3.72 eV in the ab plane and 0.75 along c, with a root mean square of 3.07. On their own k-mesh, these sums have 0.76 states per eV and atom at the Fermi level.", "The resistivity times λ is 9.66 × 10⁻¹⁶ Ω m² in the ab plane and 220 along c, with a harmonic mean of 14.2.", "The remaining notes are on the crystal's structure and ground state.", "The magnetic order is undecided, since the lowest states are too close to rank with confidence."]}, "run_times": {"this_property": ["r²SCAN single point with band energies, 13 runs (20 atoms, 392 k-points, spin-polarised): from 18 s (bands at 55 k-points) to 70 s (bands at 216 k-points) on 16 vCPUs (AMD EPYC), summing to 9.3 min.", "r²SCAN single point with band energies, 5 runs (20 atoms, 392 k-points, spin-polarised): from 79 s (bands at 160 k-points) to 4.1 min (bands at 126 k-points) on 4 vCPUs, summing to 12 min.", "r²SCAN single point with band energies, 2 runs (20 atoms, 392 k-points, bands at 276 k-points, spin-polarised): 5 s each on one H100 GPU.", "BoltzTraP2, band interpolation and Boltzmann transport, 5 runs (20 atoms, 30 bands): from 5 s (55 irreducible k-points) to 37 s (1,656 irreducible k-points) on 4 vCPUs (Intel Xeon), summing to 66 s.", "Together these used 3.4 vCPU-hours and 9 s of an H100."]}}